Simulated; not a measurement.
{"formula": "BaPdO2", "space_group": "Cmcm", "property": "phonon spectrum", "method": {"name": "harmonic phonons by finite displacements in r²SCAN", "program": "The DFT code for the forces and phonopy 4.13 for the interpolation, with our own scripts for the force constants and sums", "known_error": "In our tests of r²SCAN on insulators without moments, the highest optical frequency at Γ, without any longitudinal shift, was typically 1.3% from the measured one (91 crystals) and the entropy at 298 K 1.2% (62), with nine in ten within about 6 and 4%, but one soft polar mode was 30% too low."}, "notes": ["The force constants are from frozen waves at 6 distinct wavevectors, on a superlattice that is at least 9 Å across.", "The LO–TO splitting is from Born charges and ε∞ found by perturbation theory with r²SCAN.", "The optical frequencies at Γ are without the shift of the longitudinal modes.", "On a superlattice under 10 Å across the displacements may be off by 5% or more, since it has few of the long waves on which they rest.", "The sums over the modes are given whether or not the crystal survives to each temperature, and leave out anharmonicity and thermal expansion.", "An instability between the calculated wavevectors could be missed, as could a weak one to a uniform strain.", "The Debye temperature is that of a Debye spectrum with the same mean frequency, and can lie far from the usual one, which rests on the sound waves.", "The dispersion's lines are in the reciprocal axes of the conventional cell, and run from Γ up to the wave that doubles the primitive cell. A point with * is interpolated, which is least sure for the lowest branches, and can make a real mode imaginary. At ζ = 0 the longitudinal modes have their shift for that direction. On a superlattice under 10 Å across, a low mode with * can be off by half or more, as one was in our test of HfVGe.", "Wavevectors q are in the reciprocal axes of the conventional cell. After ≡ comes the shortest equivalent one.", "The remaining notes are on the crystal's structure and ground state.", "In our tests on compounds of Rh, Ir, Pd, Pt or Au with oxygen or a halogen, the gap in r²SCAN was typically 30 to 50% narrower than HSE06's, which may itself be too wide."], "caution": "The crystal's structure or ground state is in some doubt; see the notes after the results.", "values": {"has_imaginary_modes": false, "highest_frequency_cm-1": 638, "optical_frequencies_at_gamma_cm-1": [91, 93, 107, 120, 125, 138, 151, 156, 170, 200, 279, 288, 290, 420, 464, 477, 481, 492, 514, 533, 576], "highest_longitudinal_frequency_at_gamma_cm-1": 638, "frequencies_at_zone_boundary_cm-1": {"q = (1/2, 1/2, 0)": [50, 57, 91, 92, 101, 105, 120, 127, 144, 149, 150, 202, 235, 278, 280, 313, 426, 468, 480, 489, 489, 516, 531, 560], "q = (1, 0, 0) ≡ (0, 1, 0)": [50, 57, 63, 66, 111, 122, 129, 132, 134, 137, 170, 177, 209, 277, 283, 288, 425, 458, 487, 499, 515, 549, 552, 556], "q = (0, 0, 1/2)": [50, 50, 75, 75, 111, 111, 128, 128, 146, 146, 197, 197, 235, 235, 243, 243, 433, 433, 497, 497, 511, 511, 612, 612], "q = (1, 0, 1/2) ≡ (0, 1, 1/2)": [61, 61, 82, 82, 123, 123, 124, 124, 143, 143, 194, 194, 231, 231, 243, 243, 448, 448, 474, 474, 522, 522, 577, 577], "q = (1/2, 1/2, 1/2)": [76, 76, 79, 79, 118, 118, 126, 126, 151, 151, 191, 191, 236, 236, 268, 268, 443, 443, 478, 478, 509, 509, 576, 576]}, "dispersion_cm-1": {"(ζ, 0, 0)": {"ζ = 0": [0, 0, 0, 91, 93, 107, 120, 138, 151, 156, 162, 170, 200, 279, 290, 330, 420, 464, 477, 481, 492, 514, 533, 576], "ζ = 1/4*": [26, 33, 62, 93, 101, 102, 112, 137, 148, 157, 160, 199, 200, 279, 286, 327, 422, 467, 476, 479, 491, 515, 532, 569], "ζ = 1/2*": [58, 60, 83, 93, 98, 99, 114, 133, 148, 149, 157, 202, 229, 278, 280, 316, 426, 468, 480, 486, 489, 516, 533, 560], "ζ = 3/4*": [64, 75, 75, 81, 95, 114, 126, 131, 133, 145, 162, 206, 208, 278, 281, 298, 426, 463, 487, 491, 515, 523, 542, 556], "ζ = 1": [50, 57, 63, 66, 111, 122, 129, 132, 134, 137, 170, 177, 209, 277, 283, 288, 425, 458, 487, 499, 515, 549, 552, 556]}, "(0, ζ, 0)": {"ζ = 0": [0, 0, 0, 91, 93, 107, 120, 125, 138, 151, 170, 194, 200, 279, 288, 290, 420, 464, 481, 492, 514, 533, 556, 585], "ζ = 1/4*": [9, 18, 40, 88, 90, 107, 120, 126, 138, 154, 172, 188, 203, 279, 288, 289, 420, 463, 483, 491, 514, 534, 555, 583], "ζ = 1/2*": [23, 35, 76, 77, 85, 109, 121, 128, 138, 161, 174, 176, 205, 278, 287, 288, 422, 461, 489, 489, 514, 537, 553, 575], "ζ = 3/4*": [38, 51, 66, 76, 107, 111, 122, 129, 137, 155, 167, 177, 208, 278, 284, 288, 424, 459, 488, 496, 515, 543, 551, 565], "ζ = 1": [50, 57, 63, 66, 111, 122, 129, 132, 134, 137, 170, 177, 209, 277, 283, 288, 425, 458, 487, 499, 515, 549, 552, 556]}, "(0, 0, ζ)": {"ζ = 0": [0, 0, 0, 93, 107, 108, 120, 125, 138, 151, 156, 170, 200, 279, 288, 290, 422, 464, 477, 481, 492, 533, 576, 638], "ζ = 1/8*": [13, 15, 37, 88, 107, 113, 119, 126, 132, 154, 166, 176, 195, 273, 284, 287, 421, 460, 480, 484, 495, 531, 580, 636], "ζ = 1/4*": [25, 34, 66, 76, 108, 117, 126, 129, 130, 150, 180, 189, 193, 256, 273, 278, 422, 452, 485, 490, 500, 526, 589, 631], "ζ = 3/8*": [38, 56, 63, 79, 110, 114, 127, 129, 145, 151, 168, 211, 218, 229, 256, 263, 426, 442, 492, 496, 505, 519, 600, 623], "ζ = 1/2": [50, 50, 75, 75, 111, 111, 128, 128, 146, 146, 197, 197, 235, 235, 243, 243, 433, 433, 497, 497, 511, 511, 612, 612]}}, "density_of_states": {"bin_width_cm-1": 40, "percent_of_modes": [1, 9, 16, 15, 7, 6, 8, 3, 0, 0, 4, 7, 12, 4, 6, 0]}, "mean_frequency_cm-1": 269, "mean_frequency_by_element_cm-1": {"Ba": 105, "Pd": 190, "O": 391}, "debye_temperature_of_the_mean_frequency_K": 516, "widest_gap_cm-1": 90, "branch_groups": [{"branches": 16, "range_cm-1": [0, 330], "kinetic_energy_percent": {"Ba": 37, "Pd": 33, "O": 30}}, {"branches": 8, "range_cm-1": [420, 638], "kinetic_energy_percent": {"O": 91}}], "zero_point_energy_meV_per_atom": 50.1, "vibrational_free_energy_meV_per_atom": {"50 K": 50, "100 K": 46, "200 K": 32, "298 K": 8, "600 K": -104, "1000 K": -309}, "vibrational_entropy_J_per_K_mol_atoms": {"50 K": 3.0, "100 K": 9.0, "200 K": 19.2, "298 K": 27.0, "600 K": 42.8, "1000 K": 55.2}, "isochoric_heat_capacity_J_per_K_mol_atoms": {"50 K": 5.8, "100 K": 11.6, "200 K": 17.9, "298 K": 21.0, "600 K": 23.8, "1000 K": 24.5}, "isochoric_specific_heat_at_298_K_J_per_g_K": 0.304, "mean_on_site_force_constant_N_per_m": {"Ba": 103, "Pd": 325, "O": 166}, "rms_displacement_along_one_axis_at_298_K_Å": {"Ba": 0.091, "Pd": 0.082, "O": 0.102}, "rms_displacement_along_one_axis_at_0_K_Å": {"Ba": 0.037, "Pd": 0.035, "O": 0.06}, "rms_displacement_by_axis_at_298_K_Å": {"Ba": {"a": 0.093, "b": 0.088, "c": 0.091}, "Pd": {"a": 0.097, "b": 0.077, "c": 0.069}, "O": {"a": 0.13, "b": 0.087, "c": 0.081}}}, "structure": {"cell": {"a": 4.553, "b": 11.133, "c": 5.998}, "sites": [["Ba", "4c", 0, 0.1889, 0.25], ["Pd", "4c", 0, 0.4938, 0.25], ["O", "8f", 0, 0.376, 0.5103]], "relaxed_in": "r²SCAN", "starting_structure": "a calculated one, made by putting other elements into a structure from the Materials Project or the Crystallography Open Database and relaxing it with the learned potential PET-OMat"}, "ground_state": {"method": "r²SCAN", "program": "dft", "energy_above_hull_meV_per_atom": 21, "magnetic_order": "none"}, "notes_on_the_results": {"notes": ["The zone's boundary is listed only where a wave doubles the cell. The softest mode there has 48% of its kinetic energy on Pd, 40% on Ba and 12% on O.", "The remaining notes are on the crystal's structure and ground state.", "The crystal lies 21 meV per atom above another structure of this formula, one from our own calculations in space group Pnma."]}, "run_times": {"this_property": ["r²SCAN single point, 9 runs (8 atoms, 192 k-points): 13 to 27 s each on 4 vCPUs (AMD EPYC), summing to 3.6 min.", "r²SCAN single point, 25 runs (16 atoms, 96 k-points): 12 to 19 s each on 16 vCPUs (AMD EPYC), summing to 6.3 min.", "r²SCAN DFPT permittivity and Born charges with their ground state (8 atoms, 96 k-points, further k-points of its own for the field's response): 12 s on 16 vCPUs (AMD EPYC).", "phonopy, phonon spectrum and thermal properties from given force constants (8 atoms): 4 s on 4 vCPUs (AMD EPYC).", "phonopy, phonon density of states from given force constants (8 atoms): 3 s on 4 vCPUs (AMD EPYC).", "phonopy, phonon dispersion from given force constants (8 atoms): 3 s on 4 vCPUs (AMD EPYC).", "Together these used 2.0 vCPU-hours."]}}